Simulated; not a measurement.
{"material": "amorphous SiO₂/largely crystalline HfO₂ with an oxide layer of 50% Cs and 50% Nb", "family": "dipole layers between amorphous silica and largely crystalline hafnia", "design": {"dopant": "Cs", "codopant": "Nb", "share": 50}, "added_cations_1e14_per_cm2": {"Cs": 3.63, "Nb": 3.63}, "method": "Learned potentials made this structure. NEP89 quenched the two films, and PET-MAD relaxed them, and then, with every mass set to 25 u, melted the middle of the stack at 5000 K, held it at 3200 K for 4.5 ps, cooled it to 1400 K in 9 ps and then to 100 K, and relaxed it. r²SCAN at 500 eV (PAW, Γ point, dipole correction) then relaxed it for up to 12 steps, towards 0.12 eV/Å. Atoms tagged 0 stayed where the potentials put them, and those tagged 2 moved as one body. The undoped stacks' and crystalline oxides' values were calculated beforehand in the DFT code, with the same PAW files. A threshold shift is the vacuum step of a blank, which is the same stack with a layer of HfO₂, less this stack's.", "check_against_measurements": "This method missed its check: for six elements, differences between mean shifts were 0.32 V off, where 0.25 was allowed and predicting no change gives 0.44. That supports a large change's direction, and not its size. The other quantities are unchecked. No measured shift was compared for Cs. No measured shift was compared for Nb.", "limits": "There is no silicon channel, gate metal or fixed charge, and the layer was put at the interface by hand. The potentials have no explicit long-range electrostatics. PET-MAD's energies favour large dipoles more than r²SCAN's do, so it probably exaggerates differences between layers. The slab's free faces can set its gap. The melt's height is fixed by an assumed volume for each oxide, which the added thickness mostly repeats.", "note": "This is one small glass. Its step scatters from glass to glass by 0.6 to 1.2 V, depending on the layer, so only the mean of many is a prediction. A state's shares are as the DFT code divides it among the atoms, and another division would give other shares.", "zero_of_the_shifts": "The blank only adds HfO₂ to HfO₂, which should shift nothing, yet its vacuum step lies 0.26 ± 0.05 V from that of the stack with no layer, for an unknown cause. So the zero of these shifts is unsure by about that much, and those from the blank were mostly more negative than the measured ones.", "threshold_shift_of_all_cells_V": {"mean": -1.12, "standard_error": 0.103, "cells": 126, "mean_from_the_stack_with_no_layer": -0.86}, "r2SCAN": {"vacuum_step_hafnia_less_silica_eV": 0.133, "slab_gap_eV": 3.314, "highest_filled_state_shares": {"O": 0.95, "Si": 0.0, "Hf": 0.05, "Nb": 0.0, "Cs": 0.0}, "lowest_empty_state_shares": {"O": 0.57, "Si": 0.37, "Hf": 0.0, "Nb": 0.04, "Cs": 0.02}, "threshold_shift_V": -1.725, "largest_force_left_eV_per_angstrom": 0.673, "dopants": {"Cs": {"effective_coordination_number": 5.69, "oxygen_bond_angstrom": 3.13, "share_of_its_oxygens_on_Si": 0.55, "share_of_its_oxygens_on_Hf": 0.3}, "Nb": {"effective_coordination_number": 4.11, "oxygen_bond_angstrom": 1.887, "share_of_its_oxygens_on_Si": 0.31, "share_of_its_oxygens_on_Hf": 0.44}}, "Si_O_Si_bridges": 42, "oxygens_on_one_Si": 11, "O_O_bonds": 0}, "structure_from_the_learned_potentials": {"cell_angstrom": [10.5, 10.5, 30.0], "elements": "O O O Si O Si O Si O O O Si Si O Si O Si O O Si O O O Si Si O O O Si Si O Si O Si O Si O Si O Si O O Si O Si O O O O Si O O O O O O O O O O Si O Si O Si O O O O O Si O O O O O Hf O Hf Hf Hf Hf O O O O Hf O O Hf O O Hf O O Hf O O Hf O O O Hf O O O O Hf O Hf Hf O O O Hf O Hf O Hf O Hf O O Hf O O O O O O O O O O Hf Hf O Hf O Hf O O Hf O O Nb O O O O O Nb Cs Nb Cs Cs O Nb O O O O Cs O", "tags": "00010110010111000001011011011100011010101001101101001010110000110101000111112111221121212222221222112111212122122211121211122221211211212212211211111111111111111111", "positions_angstrom": [[5.747, 2.725, 7.566], [1.735, 3.892, 5.597], [0.318, 4.396, 7.744], [6.527, 2.752, 8.981], [6.294, 5.914, 7.426], [5.698, 2.376, 11.763], [9.358, 5.428, 14.075], [0.259, 4.372, 6.116], [9.318, 0.576, 5.336], [4.901, 8.741, 14.251], [5.131, 6.697, 5.33], [8.94, 8.642, 12.994], [0.045, 5.348, 9.027], [1.511, 0.515, 11.473], [8.843, 1.992, 5.996], [10.344, 5.91, 5.713], [7.461, 5.685, 8.528], [9.013, 8.357, 5.975], [1.593, 8.544, 7.7], [7.368, 7.822, 10.906], [6.5, 4.325, 5.375], [5.63, 9.282, 9.586], [9.792, 9.852, 12.351], [5.953, 2.95, 5.977], [1.522, 8.117, 9.261], [6.023, 7.863, 11.842], [3.918, 0.04, 8.562], [9.841, 4.821, 10.268], [9.469, 6.669, 15.118], [4.221, 8.968, 8.9], [9.634, 3.344, 5.506], [9.035, 6.769, 6.177], [1.346, 0.962, 8.368], [0.257, 6.082, 17.66], [4.444, 2.611, 12.657], [6.416, 5.857, 5.797], [0.462, 8.885, 10.171], [2.049, 9.017, 6.217], [7.077, 1.2, 9.158], [10.226, 0.905, 8.399], [7.22, 6.658, 9.788], [4.352, 7.884, 7.669], [3.193, 3.701, 6.325], [1.114, 6.533, 9.128], [6.149, 8.026, 13.465], [0.735, 9.336, 5.36], [3.04, 8.33, 9.826], [8.144, 6.658, 16.113], [9.304, 1.963, 7.565], [6.634, 10.473, 10.171], [8.743, 6.346, 7.75], [9.842, 10.011, 7.672], [5.929, 9.096, 17.309], [4.4, 3.028, 5.412], [8.624, 7.469, 11.895], [3.531, 5.275, 6.806], [5.502, 2.992, 10.207], [7.094, 3.163, 12.246], [7.236, 1.981, 5.661], [2.794, 10.474, 6.324], [9.833, 9.723, 6.072], [7.792, 6.409, 5.222], [0.202, 10.3, 11.023], [6.083, 0.762, 11.48], [3.943, 6.858, 6.432], [9.858, 0.788, 9.967], [7.516, 4.09, 8.845], [9.755, 8.02, 14.26], [2.828, 7.73, 5.619], [3.059, 2.506, 7.448], [2.815, 0.906, 7.677], [7.797, 9.36, 10.463], [2.415, 0.225, 20.683], [4.232, 2.547, 19.036], [9.708, 4.879, 17.759], [7.562, 7.882, 19.201], [0.562, 5.61, 24.348], [6.942, 4.101, 14.958], [9.171, 3.877, 19.396], [0.607, 1.287, 20.62], [2.313, 8.274, 23.243], [7.561, 5.611, 24.348], [2.776, 3.071, 17.109], [4.242, 0.048, 18.918], [7.562, 6.863, 22.764], [5.838, 0.177, 20.885], [9.311, 8.274, 23.246], [5.819, 2.754, 21.086], [7.559, 4.139, 22.96], [5.808, 3.023, 23.25], [0.56, 9.389, 22.96], [9.31, 4.463, 24.775], [7.562, 0.358, 24.354], [7.559, 1.612, 22.772], [4.106, 5.1, 19.162], [0.561, 0.357, 24.354], [5.816, 9.711, 24.775], [2.311, 4.461, 24.777], [2.432, 3.921, 19.136], [2.428, 2.732, 21.028], [7.564, 9.392, 22.956], [5.999, 4.577, 17.294], [7.554, 6.543, 20.69], [5.866, 7.975, 21.133], [5.806, 1.655, 24.726], [4.371, 0.451, 16.043], [2.309, 6.903, 24.715], [0.611, 6.642, 20.706], [5.811, 6.906, 24.717], [4.06, 5.61, 24.346], [5.855, 4.074, 19.385], [4.058, 4.137, 22.958], [9.309, 9.709, 24.778], [9.313, 1.653, 24.726], [2.484, 9.361, 19.08], [7.553, 2.628, 19.075], [5.911, 9.179, 19.429], [2.308, 1.651, 24.728], [9.204, 9.187, 19.542], [5.808, 4.465, 24.772], [4.136, 1.344, 20.708], [7.542, 5.135, 19.275], [7.637, 10.403, 19.079], [2.309, 3.02, 23.252], [0.561, 6.862, 22.762], [4.061, 6.863, 22.762], [2.314, 9.708, 24.773], [2.038, 0.518, 17.717], [9.313, 6.904, 24.72], [9.345, 7.974, 21.14], [2.186, 8.024, 20.927], [0.561, 1.61, 22.77], [2.166, 5.409, 20.701], [2.898, 8.696, 17.009], [9.309, 3.022, 23.251], [4.009, 6.553, 20.62], [4.058, 1.611, 22.77], [5.814, 8.274, 23.243], [1.679, 5.468, 18.061], [4.063, 0.358, 24.353], [4.066, 9.39, 22.959], [9.26, 2.69, 21.134], [7.574, 1.329, 20.648], [0.561, 4.137, 22.96], [9.146, 2.544, 14.142], [6.468, 5.745, 15.957], [0.497, 9.988, 19.27], [0.036, 7.335, 18.762], [0.542, 2.8, 19.234], [6.356, 6.535, 14.065], [9.31, 0.209, 20.929], [4.541, 8.748, 16.204], [2.098, 0.412, 14.072], [8.209, 3.896, 13.608], [2.705, 4.992, 14.969], [7.375, 0.994, 15.976], [9.507, 5.407, 20.731], [3.551, 1.407, 17.421], [7.475, 9.024, 13.654], [4.906, 6.815, 16.206], [5.771, 5.483, 20.931], [4.132, 8.01, 19.258], [2.318, 3.087, 10.711], [0.253, 6.614, 16.115]]}, "structure_after_r2SCAN": {"cell_angstrom": [10.5, 10.5, 30.0], "elements": "O O O Si O Si O Si O O O Si Si O Si O Si O O Si O O O Si Si O O O Si Si O Si O Si O Si O Si O Si O O Si O Si O O O O Si O O O O O O O O O O Si O Si O Si O O O O O Si O O O O O Hf O Hf Hf Hf Hf O O O O Hf O O Hf O O Hf O O Hf O O Hf O O O Hf O O O O Hf O Hf Hf O O O Hf O Hf O Hf O Hf O O Hf O O O O O O O O O O Hf Hf O Hf O Hf O O Hf O O Nb O O O O O Nb Cs Nb Cs Cs O Nb O O O O Cs O", "tags": "00010110010111000001011011011100011010101001101101001010110000110101000111112111221121212222221222112111212122122211121211122221211211212212211211111111111111111111", "positions_angstrom": [[5.747, 2.725, 7.566], [1.735, 3.892, 5.597], [0.318, 4.396, 7.744], [6.575, 2.71, 8.957], [6.294, 5.914, 7.426], [6.27, 2.378, 11.736], [10.623, 5.27, 13.385], [0.259, 4.372, 6.116], [9.318, 0.576, 5.336], [5.582, 8.096, 14.293], [5.131, 6.697, 5.33], [9.516, 8.45, 12.861], [0.186, 5.211, 9.124], [1.764, 0.446, 11.375], [8.843, 1.992, 5.996], [10.344, 5.91, 5.713], [7.461, 5.685, 8.528], [9.013, 8.357, 5.975], [1.593, 8.544, 7.7], [7.71, 7.81, 10.811], [6.5, 4.325, 5.375], [5.635, 9.285, 9.646], [9.933, 9.903, 12.286], [5.953, 2.95, 5.977], [1.548, 8.117, 9.263], [6.491, 7.842, 11.878], [3.918, 0.04, 8.562], [10.101, 4.585, 10.402], [10.695, 6.384, 14.561], [4.247, 8.977, 8.905], [9.634, 3.344, 5.506], [9.035, 6.769, 6.177], [1.346, 0.962, 8.368], [1.688, 5.893, 17.115], [5.235, 2.626, 12.895], [6.416, 5.857, 5.797], [0.513, 8.934, 10.131], [2.049, 9.017, 6.217], [7.118, 1.141, 9.022], [10.226, 0.905, 8.399], [7.335, 6.586, 9.826], [4.352, 7.884, 7.669], [3.193, 3.701, 6.325], [1.094, 6.511, 9.213], [6.842, 7.557, 13.443], [0.735, 9.336, 5.36], [3.075, 8.29, 9.818], [9.391, 6.23, 15.554], [9.304, 1.963, 7.565], [6.781, 10.417, 10.074], [8.743, 6.346, 7.75], [9.842, 10.011, 7.672], [7.358, 8.967, 16.954], [4.4, 3.028, 5.412], [9.077, 7.446, 11.623], [3.531, 5.275, 6.806], [5.641, 2.897, 10.25], [7.764, 3.082, 11.747], [7.236, 1.981, 5.661], [2.794, 10.474, 6.324], [9.833, 9.723, 6.072], [7.792, 6.409, 5.222], [0.376, 10.371, 10.996], [6.431, 0.699, 11.448], [3.943, 6.858, 6.432], [9.947, 0.834, 9.984], [7.516, 4.09, 8.845], [10.689, 7.832, 13.794], [2.828, 7.73, 5.619], [3.059, 2.506, 7.448], [2.815, 0.906, 7.677], [7.962, 9.294, 10.188], [3.843, 0.054, 20.37], [5.652, 2.355, 18.591], [11.147, 4.69, 17.297], [9.028, 7.722, 18.794], [2.024, 5.416, 23.908], [8.492, 3.852, 14.274], [10.606, 3.71, 18.939], [2.069, 1.156, 20.192], [3.775, 8.081, 22.804], [9.023, 5.417, 23.908], [4.256, 2.862, 16.616], [5.652, -0.161, 18.55], [9.025, 6.669, 22.325], [7.292, 0.015, 20.475], [10.773, 8.08, 22.806], [7.271, 2.577, 20.64], [9.022, 3.945, 22.521], [7.271, 2.83, 22.81], [2.023, 9.196, 22.521], [10.772, 4.269, 24.336], [9.025, 0.165, 23.914], [9.021, 1.419, 22.333], [5.573, 4.917, 18.668], [2.024, 0.164, 23.915], [7.278, 9.518, 24.336], [3.774, 4.267, 24.338], [3.866, 3.763, 18.548], [3.866, 2.556, 20.584], [9.026, 9.198, 22.517], [7.395, 3.95, 16.744], [8.982, 6.344, 20.232], [7.289, 7.77, 20.687], [7.268, 1.461, 24.287], [5.619, 0.007, 15.689], [3.772, 6.709, 24.276], [2.02, 6.45, 20.262], [7.273, 6.712, 24.278], [5.522, 5.417, 23.906], [7.293, 3.844, 18.932], [5.52, 3.944, 22.518], [10.771, 9.516, 24.339], [10.775, 1.459, 24.287], [3.886, 9.173, 18.806], [9.016, 2.446, 18.646], [7.384, 9.032, 19.024], [3.771, 1.457, 24.289], [10.644, 9.041, 19.141], [7.271, 4.271, 24.332], [5.561, 1.177, 20.279], [8.943, 4.971, 18.753], [9.091, 10.25, 18.66], [3.771, 2.827, 22.813], [2.023, 6.668, 22.323], [5.524, 6.67, 22.323], [3.776, 9.515, 24.334], [3.432, 0.449, 17.479], [10.776, 6.71, 24.28], [10.814, 7.794, 20.704], [3.674, 7.816, 20.495], [2.023, 1.417, 22.331], [3.567, 5.246, 20.099], [4.065, 8.45, 16.845], [10.771, 2.829, 22.812], [5.475, 6.355, 20.137], [5.52, 1.418, 22.331], [7.276, 8.081, 22.804], [3.139, 5.252, 17.358], [5.526, 0.164, 23.914], [5.528, 9.197, 22.52], [10.731, 2.522, 20.687], [9.026, 1.158, 20.224], [2.023, 3.944, 22.521], [10.329, 2.513, 12.709], [7.771, 5.255, 15.516], [1.942, 9.793, 18.903], [1.516, 7.082, 18.29], [1.99, 2.679, 18.786], [7.123, 5.99, 13.689], [10.756, 0.042, 20.524], [5.793, 8.347, 16.219], [3.713, -0.339, 13.314], [9.331, 3.896, 12.6], [4.122, 4.864, 14.505], [8.717, 1.069, 15.485], [10.912, 5.234, 20.278], [4.964, 1.175, 16.999], [8.149, 8.528, 13.77], [6.457, 6.484, 16.18], [7.21, 5.279, 20.474], [5.634, 7.787, 18.723], [2.568, 3.037, 11.356], [1.497, 6.415, 15.552]]}, "run_times": ["melt and quench of 2 cells with the learned potential PET-MAD, 64 runs (164 atoms): 2,175 to 7,073 s each on 4 vCPUs (AMD EPYC, Intel Xeon).", "r²SCAN relaxation, 127 runs (164 atoms): 113 to 1,420 s each on 16 vCPUs (AMD EPYC, Intel Xeon).", "HSE06 single point, 4 runs (164 atoms): 481 to 994 s each on 16 vCPUs (AMD EPYC, Intel Xeon)."]}